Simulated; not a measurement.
{"formula": "YbHCl", "space_group": "P4/nmm", "property": "band gap", "method": {"name": "HSE06, without phonons or spin–orbit coupling, but for the values that name the coupling", "program": "dft", "known_error": "In our tests on two compounds of divalent ytterbium, HSE06's gap without spin–orbit coupling was 0.3 and 0.85 eV narrower than the measured one."}, "notes": ["HSE06's band edges were sought on its k-mesh, at points where the ground state's bands lie at or near their edges, and where its own levels pointed to a narrower gap. So a place that symmetry doesn't fix is usually taken from those bands, and is only rough.", "The change that spin–orbit coupling makes to the gap is from HSE06 made self-consistent with it.", "HSE06 puts ytterbium's filled 4f levels too high, so a gap that starts from them is too narrow, and far too narrow with the coupling.", "Coordinates of k are in the reciprocal axes of the conventional cell.", "The remaining notes are on the crystal's structure and ground state.", "r²SCAN binds trivalent Yb too weakly, by about 0.6 eV for each Yb atom beyond its usual error, and divalent YbCl₂ by 0.4, in our tests against measurement.", "r²SCAN puts ytterbium's filled 4f states too high, so the real gap may be much wider than r²SCAN's.", "The ground state's two gaps alone don't show whether spin–orbit coupling has inverted the bands."], "values": {"band_gap_eV": 2.57, "gap_type": "indirect", "valence_top_at": "near k = (0.17, 0.17, 0.5)", "conduction_bottom_at": "Z", "least_direct_gap_eV": 2.63, "least_direct_gap_at": "Z", "band_gap_with_spin_orbit_eV": 1.98, "least_direct_gap_with_spin_orbit_eV": 2.03}, "structure": {"origin_choice": 2, "cell": {"a": 3.76, "c": 6.861}, "sites": [["Yb", "2c", 0.25, 0.25, 0.1918], ["H", "2a", 0.75, 0.25, 0], ["Cl", "2c", 0.25, 0.25, 0.651]], "relaxed_in": "r²SCAN", "starting_structure": "a calculated one from the Materials Project"}, "ground_state": {"method": "r²SCAN", "program": "dft", "energy_above_hull_meV_per_atom": 0, "band_gap_eV": 0.55, "band_gap_with_spin_orbit_eV": 0.18, "magnetic_order": "none"}, "run_times": {"this_property": ["HSE06 single point with band energies (6 atoms, 144 k-points, bands at 1 k-point): 16 s on 16 vCPUs (AMD EPYC).", "HSE06+SOC single point (6 atoms, 144 k-points): 54 s on 16 vCPUs (AMD EPYC).", "Together these used 19 vCPU-minutes."]}}